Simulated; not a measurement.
{"formula": "Cu2WSe4", "space_group": "I-42m", "property": "second-order optical susceptibility", "method": {"name": "r²SCAN perturbation theory to third order, for the electrons at low frequency with the ions held, on the structure from r²SCAN+rVV10", "program": "The DFT code, with our own scripts for the figures over directions", "known_error": "In our tests on CdTe, ZnGeP₂, GaAs and ZnO, whose gaps in r²SCAN are under 1.5 eV, the largest entries were 1.2, 1.2, 1.35 and 3.2 times those measured with infrared light (ZnO's by Zu et al., arXiv:2304.14532), and a smaller entry was far rougher."}, "notes": ["The response has local fields but no excitons, and keeps r²SCAN's own gap, which is about 1.4 eV on its k-mesh, though a mesh can miss the band edges.", "d is half of χ⁽²⁾, in Voigt's notation with x, y and z along a, b and c. Symmetry, and Kleinman's at low frequency, gives the entries that aren't listed, and all change sign in the inverted crystal.", "A powder's d is Kurtz and Perry's root mean square over orientations, which ignores phase matching. The largest d is a size, without its sign.", "Copper's filled 3d levels lie too high in r²SCAN, which often makes the gap far too narrow, so the electrons' response may be several times too large.", "A direction in square brackets is a lattice vector's.", "The values leave out spin–orbit coupling.", "The remaining notes are on the crystal's structure and ground state.", "r²SCAN+rVV10 puts Cu's and Ag's filled d levels too high, so such a compound's gap is typically 0.6 to 1.1 eV too narrow, and can close."], "values": {"powder_d_pm_per_V": 38.9, "largest_d_with_pump_and_harmonic_polarised_alike_pm_per_V": 53.1, "light_polarised_for_that_d": "along [221]", "d_pm_per_V": {"d14": 46.0}, "refractive_indices_for_light_polarised": {"across c": 2.819, "along c": 2.446}, "miller_ratio_pm_per_V": 0.156}, "structure": {"cell": {"a": 5.517, "c": 10.797}, "sites": [["Cu", "4c", 0, 0.5, 0], ["W", "2a", 0, 0, 0], ["Se", "8i", 0.2433, 0.2433, 0.1305]], "relaxed_in": "r²SCAN+rVV10", "starting_structure": "a calculated one from the Materials Project"}, "ground_state": {"method": "r²SCAN+rVV10", "program": "dft", "energy_above_hull_meV_per_atom": 6, "magnetic_order": "none"}, "notes_on_the_results": {"notes": ["Miller's ratio is the powder's d over the cube of the mean linear susceptibility. The run bounds its own numerical error at 0.02 pm/V in an entry of d."]}, "run_times": {"this_property": ["r²SCAN DFPT Raman tensors and χ⁽²⁾ with their ground state (7 atoms, 4×4×4 k-mesh, 5×5×5 k-mesh for the density and further k-points of its own for the field's response): 66 s on 16 vCPUs (AMD EPYC)."]}}